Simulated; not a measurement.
{"formula": "Mg2SiO4", "space_group": "Fd-3m", "property": "shifts of the vibrations at Γ with pressure", "method": {"name": "harmonic modes at Γ, from force constants by perturbation theory in r²SCAN, in cells with 2% less and more volume, with the shape and atoms relaxed", "program": "The DFT code, with our own scripts for the modes and their slopes", "known_error": "In our tests on 14 insulators without moments, half of 62 measured slopes, all under 10 cm⁻¹ per GPa, were met within 0.4, and nine in ten within 1.1."}, "notes": ["A Grüneisen parameter is −d ln ν/d ln V, and a slope is that times the frequency over the bulk modulus, both at zero pressure and 0 K.", "Polar modes are taken at their transverse frequencies.", "In our tests, two codes' Grüneisen parameters differed by up to 0.15 for lines above 170 cm⁻¹, and mostly by up to 0.4 for those from 90 to 150, and none under 90 was compared.", "The remaining notes are on the crystal's structure and ground state.", "A real form can lie above another if it is made at high pressure or temperature. DFT can also misrank two forms, as r²SCAN puts rutile above anatase, and hcp Co above bcc.", "The gap in r²SCAN is typically 20 to 30% too narrow, by our tests."], "structure": {"origin_choice": 2, "cell": {"a": 8.061}, "sites": [["Mg", "16c", 0, 0, 0], ["Si", "8b", 0.375, 0.375, 0.375], ["O", "32e", 0.2558, 0.2558, 0.2558]], "relaxed_in": "r²SCAN", "starting_structure": "a calculated one from the Materials Project"}, "values": {"highest_mode_slope_cm-1_per_GPa": 4.6, "highest_mode_gruneisen_parameter": 1.06, "least_gruneisen_parameter_of_modes_from_50_cm-1": 0.71, "modes": [{"frequency_cm-1": 209, "symmetry": "T2u", "allowed_in": "neither Raman nor infrared", "gruneisen_parameter": 1.66, "slope_cm-1_per_GPa": 1.8, "kinetic_energy_and_motion": "Mg 85%, O 15%"}, {"frequency_cm-1": 308, "symmetry": "T2g", "allowed_in": "Raman", "gruneisen_parameter": 1.46, "slope_cm-1_per_GPa": 2.3, "kinetic_energy_and_motion": "O 58%, Si 42%; shifts SiO₄ groups"}, {"frequency_cm-1": 349, "symmetry": "T1g", "allowed_in": "neither Raman nor infrared", "gruneisen_parameter": 1.25, "slope_cm-1_per_GPa": 2.3, "kinetic_energy_and_motion": "O 100%; turns SiO₄ groups"}, {"frequency_cm-1": 350, "symmetry": "Eu", "allowed_in": "neither Raman nor infrared", "gruneisen_parameter": 1.66, "slope_cm-1_per_GPa": 3.0, "kinetic_energy_and_motion": "Mg 98%"}, {"frequency_cm-1": 351, "symmetry": "T1u", "allowed_in": "infrared", "gruneisen_parameter": 0.75, "slope_cm-1_per_GPa": 1.4, "kinetic_energy_and_motion": "Mg 68%, Si 18%"}, {"frequency_cm-1": 377, "symmetry": "Eg", "allowed_in": "Raman", "gruneisen_parameter": 1.07, "slope_cm-1_per_GPa": 2.1, "kinetic_energy_and_motion": "O 100%; bends SiO₄ groups"}, {"frequency_cm-1": 410, "symmetry": "T1u", "allowed_in": "infrared", "gruneisen_parameter": 1.78, "slope_cm-1_per_GPa": 3.8, "kinetic_energy_and_motion": "Mg 52%, O 48%; stretches Mg–O"}, {"frequency_cm-1": 441, "symmetry": "T2u", "allowed_in": "neither Raman nor infrared", "gruneisen_parameter": 1.75, "slope_cm-1_per_GPa": 4.0, "kinetic_energy_and_motion": "O 85%, Mg 15%; turns SiO₄ groups"}, {"frequency_cm-1": 544, "symmetry": "T1u", "allowed_in": "infrared", "gruneisen_parameter": 1.25, "slope_cm-1_per_GPa": 3.5, "kinetic_energy_and_motion": "Mg 44%, O 41%, Si 15%; stretches Mg–O"}, {"frequency_cm-1": 553, "symmetry": "Eu", "allowed_in": "neither Raman nor infrared", "gruneisen_parameter": 1.17, "slope_cm-1_per_GPa": 3.4, "kinetic_energy_and_motion": "O 98%; bends SiO₄ groups"}, {"frequency_cm-1": 576, "symmetry": "A2u", "allowed_in": "neither Raman nor infrared", "gruneisen_parameter": 0.93, "slope_cm-1_per_GPa": 2.8, "kinetic_energy_and_motion": "Mg 100%"}, {"frequency_cm-1": 601, "symmetry": "T2g", "allowed_in": "Raman", "gruneisen_parameter": 0.71, "slope_cm-1_per_GPa": 2.2, "kinetic_energy_and_motion": "O 87%; bends SiO₄ groups"}, {"frequency_cm-1": 804, "symmetry": "T2g", "allowed_in": "Raman", "gruneisen_parameter": 1.31, "slope_cm-1_per_GPa": 5.5, "kinetic_energy_and_motion": "O 55%, Si 45%; stretches Si–O antisymmetrically"}, {"frequency_cm-1": 814, "symmetry": "A2u", "allowed_in": "neither Raman nor infrared", "gruneisen_parameter": 1.13, "slope_cm-1_per_GPa": 4.8, "kinetic_energy_and_motion": "O 100%; stretches Si–O symmetrically"}, {"frequency_cm-1": 814, "symmetry": "T1u", "allowed_in": "infrared", "gruneisen_parameter": 1.21, "slope_cm-1_per_GPa": 5.1, "kinetic_energy_and_motion": "O 52%, Si 47%; stretches Si–O antisymmetrically"}, {"frequency_cm-1": 833, "symmetry": "A1g", "allowed_in": "Raman", "gruneisen_parameter": 1.06, "slope_cm-1_per_GPa": 4.6, "kinetic_energy_and_motion": "O 100%; stretches Si–O symmetrically"}], "bulk_modulus_GPa": 192}, "measured": ["Measured: bulk modulus 183 GPa (spinel).", "Measured: bulk modulus 184 GPa (γ (spinel)).", "Measured: bulk modulus 183 GPa (spinel, isothermal)."], "ground_state": {"method": "r²SCAN", "program": "dft", "energy_above_hull_meV_per_atom": 55, "magnetic_order": "none"}, "notes_on_the_results": {"notes": ["A separate calculation of its harmonic spectrum, by frozen waves, found no imaginary mode at its own wavevectors.", "The remaining notes are on the crystal's structure and ground state.", "The crystal lies 55 meV per atom above another structure of this formula, a measured one (COD 9014297) in space group Pnma."]}, "run_times": {"this_property": ["r²SCAN relaxation in a fixed cell, 3 runs (14 atoms, 7×7×7 k-mesh): from 8 s (1 step) to 12 s (3 steps) on 4 vCPUs, summing to 32 s.", "r²SCAN DFPT Γ-point phonons with their ground state, 3 runs (14 atoms, 4×4×4 k-mesh): 27 to 30 s each on 4 vCPUs (AMD EPYC), summing to 84 s.", "Together these used 7.7 vCPU-minutes."]}}